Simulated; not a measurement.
{"formula": "Sr2Mg5Si3", "space_group": "P4mm", "property": "relaxed structure and formation energy", "method": {"name": "r²SCAN", "program": "dft", "known_error": "On alloys and other crystals with few anions or none in our tests, it missed measured formation enthalpies by 0.05 eV per atom and volumes by 1.5% on average. Its competing phases and elements may have used any of our builds. Put on one zero, their energies agreed within 0.13 meV per atom in nine of ten, but about one magnetic run in fifty ended in another state."}, "notes": ["A learned potential took the relaxation's first steps, and DFT finished it. No distortion of lower symmetry was looked for, except any that an order of spins or orbitals brings, so the crystal may be unstable against one.", "The hull is built from a list of measured and predicted phases of these elements, in the same method. Most of those were relaxed by a learned potential and then loosely by DFT, which in a few left the potential's cell as it was.", "The states at the Fermi level are averaged over about 0.1 eV.", "A label such as Sr1 counts that element's sites, in the structure's order.", "The formation energy is relative to fcc Sr (ferromagnetic in r²SCAN, unlike the real metal; the moments lower that metal by about 8 meV per Sr atom), hcp Mg and diamond Si.", "Our list of phases has no other structure of this formula, so none was compared."], "structure": {"cell": {"a": 4.5, "c": 11.868}, "sites": [["Sr", "1a", 0, 0, 0], ["Sr", "1b", 0.5, 0.5, 0.4693], ["Mg", "1a", 0, 0, 0.5923], ["Mg", "2c", 0.5, 0, 0.2339], ["Mg", "2c", 0.5, 0, 0.7636], ["Si", "1a", 0, 0, 0.3675], ["Si", "1b", 0.5, 0.5, 0.1008], ["Si", "1b", 0.5, 0.5, 0.8968]], "relaxed_in": "r²SCAN", "before_relaxation": {"source": "a guess, made by putting other elements into another crystal's structure, and relaxing or resizing it with learned potentials", "space_group": "P4mm", "cell": {"a": 4.506, "c": 11.891}, "sites": [["Sr", "1a", 0, 0, 0], ["Sr", "1b", 0.5, 0.5, 0.4705], ["Mg", "1a", 0, 0, 0.5929], ["Mg", "2c", 0.5, 0, 0.2349], ["Mg", "2c", 0.5, 0, 0.7645], ["Si", "1a", 0, 0, 0.3662], ["Si", "1b", 0.5, 0.5, 0.1013], ["Si", "1b", 0.5, 0.5, 0.8978]]}}, "values": {"formation_energy_eV_per_atom": -0.315, "energy_above_hull_meV_per_atom": 34, "cohesive_energy_eV_per_atom": 2.93, "band_gap_eV": 0.0, "states_at_fermi_level_per_eV_per_atom": 0.22, "unenhanced_sommerfeld_coefficient_mJ_per_K2_per_mol_of_atoms": 0.52, "density_g_per_cm3": 2.63, "volume_Å3_per_atom": 24.03, "magnetic_order": "none", "dimensions_of_bonding": 3, "is_polar": true, "nearest_neighbours_Å": {"Si–Si": 2.42, "Mg–Si": 2.67, "Sr–Si": 3.4}, "neighbours": {"Sr1": "8 Si (4 at 3.40 and 4 at 3.41 Å) and 8 Mg (4 at 3.57 and 4 at 3.60 Å)", "Sr2": "4 Si at 3.40 Å and 12 Mg (4 at 3.50, 4 at 3.59 and 4 at 4.15 Å)", "Mg1": "1 Si at 2.67 Å, 4 Mg at 3.03 Å and 4 Sr at 3.50 Å", "Mg2": "4 Si at 2.75 Å, 4 Mg at 3.18 Å and 4 Sr (2 at 3.57 and 2 at 3.59 Å)", "Mg3": "2 Si at 2.75 Å (110° apart), 6 Mg (2 at 3.03 and 4 at 3.18 Å) and 4 Sr (2 at 3.60 and 2 at 4.15 Å)", "Si1": "5 Mg (1 at 2.67 and 4 at 2.75 Å) and 4 Sr at 3.40 Å", "Si2 and Si3": "1 Si at 2.42 Å, 4 Mg at 2.75 Å and 4 Sr at 3.40 to 3.41 Å"}, "lowest_mixture_of_other_formulas": [{"formula": "Sr5Mg19Si12", "space_group": "P-62m", "share_of_atoms": 0.514, "formation_energy_eV_per_atom": -0.321, "structure_is_from": "OQMD"}, {"formula": "SrMgSi", "space_group": "P4/nmm", "share_of_atoms": 0.386, "formation_energy_eV_per_atom": -0.477, "structure_is_by_analogy": true}, {"formula": "Mg", "share_of_atoms": 0.1}], "energy_above_that_mixture_meV_per_atom": 34}, "notes_on_the_results": {"notes": ["The relaxed crystal is itself among the listed phases, one built by analogy with a form of Sr₂Zn₅Si₃.", "No moments survive from a start with parallel spins.", "Its electrons could fill whole bands, but these overlap the next by at least 1.69 eV."]}, "run_times": {"relaxation_and_ground_state": ["The learned potential PET-MAD, first guess at the structure, which DFT may not use (10 atoms): 15 s on 4 vCPUs (AMD EPYC).", "r²SCAN single point, 4 runs (10 atoms): from 13 s (128 k-points, light settings) to 41 s (384 k-points) on 4 vCPUs (Intel Xeon), summing to 1.9 min.", "r²SCAN relaxation (10 atoms, 196 k-points, 4 steps): 11 s on 16 vCPUs (Intel Xeon).", "r²SCAN single point with band energies (10 atoms, 196 k-points, bands at 111 k-points): 19 s on 16 vCPUs (Intel Xeon).", "Together these used 17 vCPU-minutes."]}}